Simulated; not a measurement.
{"series": "Capture at the levels of Ni_Ga in zinc-blende GaAs", "what_changes": "the charge", "about": "These values are gathered from the members' own records, and the series may have further members that aren't given here. A pair of members is compared in the methods that have both. The methods disagree on it if two put it in opposite orders, each by more than any stated margin, and it's otherwise too close to tell if one is within that margin. Signs are counted likewise. A percentage is null where the mean size is within the margin. Agreement between methods doesn't show that they're right.", "quantities": [{"quantity": "the level above the valence band, in eV", "methods_and_checks": ["DFT, in supercells of 120 to 224 sites, with the screened hybrid HSE06, r²SCAN with 1/ε∞ of exact exchange (DD-r²SCAN), the middle-range hybrid HISS and plain r²SCAN. Each has its own band edges and its own curves, along the line between the two charges' minima. A small v is a vacancy. HSE06's levels passed their lab check, missing 55 measured ones, mostly in Si, Ge and GaN, by 0.13 eV on average (10% of the gap), while HISS's and r²SCAN's failed it. HSE06's differences within a host missed by 0.14 eV, nearly their own mean size, its only three in oxides were about 0.4 eV too shallow, and no gate oxide or silicon nitride was checked."], "members": [{"member": "(0/-1)", "note": "Its own record has further notes.", "HSE06": 0.11, "DD-r²SCAN": 0.25, "r²SCAN": 0.25}, {"member": "(-1/-2)", "note": "It's outside the gap in r²SCAN.", "HSE06": 1.26, "DD-r²SCAN": 1.33, "HISS": 1.41, "r²SCAN": 1.07}], "agreement": {"margin": 0.03, "all methods": {"on_each_member's_sign": {"disagree": 0}, "on_each_pair's_order": {"disagree": 0}}, "DD-r²SCAN against HSE06": {"on_each_member's_sign": {"disagree": 0}, "on_each_pair's_order": {"disagree": 0}, "mean_difference": 0.105, "mean_absolute_difference_as_percent_of_the_mean_size": 15.3, "mean_absolute_difference_in_changes_between_members_as_percent_of_their_mean_size": 6.1}, "r²SCAN against HSE06": {"on_each_member's_sign": {"disagree": 0}, "on_each_pair's_order": {"disagree": 0}, "mean_difference": -0.025, "mean_absolute_difference_as_percent_of_the_mean_size": 24.1, "mean_absolute_difference_in_changes_between_members_as_percent_of_their_mean_size": 28.7}}}, {"quantity": "the mean of the two charges' relaxation energies, in eV", "methods_and_checks": ["DFT, in supercells of 120 to 224 sites, with the screened hybrid HSE06, r²SCAN with 1/ε∞ of exact exchange (DD-r²SCAN), the middle-range hybrid HISS and plain r²SCAN. Each has its own band edges and its own curves, along the line between the two charges' minima. A small v is a vacancy. These missed their lab check: 20 in HSE06, mostly in GaN, were too large by 0.17 eV on average (53% of their mean), as an offset and not a factor, though changes within a host were good to 28%."], "members": [{"member": "(0/-1)", "note": "Its own record has further notes. HSE06's rests on an extended curve."}, {"member": "(-1/-2)"}]}, {"quantity": "the classical barrier to capturing an electron, in eV, where the level is in the gap and the curves give one under 2.5", "methods_and_checks": ["DFT, in supercells of 120 to 224 sites, with the screened hybrid HSE06, r²SCAN with 1/ε∞ of exact exchange (DD-r²SCAN), the middle-range hybrid HISS and plain r²SCAN. Each has its own band edges and its own curves, along the line between the two charges' minima. A small v is a vacancy. These missed their lab check: half of 16 in HSE06 were 0.12 to 2.3 eV where the measured activation energy is under 0.09, so a high one doesn't show that the real capture is slow."], "members": [{"member": "(0/-1)", "note": "Its own record has further notes. HSE06's, DD-r²SCAN's and r²SCAN's rest on an extended curve."}, {"member": "(-1/-2)", "HSE06": 0.0, "DD-r²SCAN": 0.03, "HISS": 0.07}]}, {"quantity": "the classical barrier to capturing a hole, in eV, where the level is in the gap and the curves give one under 2.5", "methods_and_checks": ["DFT, in supercells of 120 to 224 sites, with the screened hybrid HSE06, r²SCAN with 1/ε∞ of exact exchange (DD-r²SCAN), the middle-range hybrid HISS and plain r²SCAN. Each has its own band edges and its own curves, along the line between the two charges' minima. A small v is a vacancy. These missed their lab check: half of 16 in HSE06 were 0.12 to 2.3 eV where the measured activation energy is under 0.09, so a high one doesn't show that the real capture is slow."], "members": [{"member": "(0/-1)", "note": "Its own record has further notes. DD-r²SCAN's rests on an extended curve.", "HSE06": 0.0, "DD-r²SCAN": 0.03, "r²SCAN": 0.05}, {"member": "(-1/-2)", "note": "HSE06's and DD-r²SCAN's rest on an extended curve."}]}]}